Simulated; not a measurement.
{"formula": "SrCaCdAsP", "space_group": "Cmc2_1", "property": "orbital make-up of the electronic states", "method": {"name": "r²SCAN+rVV10, with Löwdin's projections of the states", "program": "our DFT code", "known_error": "In our tests on 61 crystals, our DFT code and VASP agreed within 0.05 eV on a centre and 1 point on a share nine times in ten, but another choice of orbitals often changes a share by 10 to 60% of itself, and typically moves a centre by 0.1 eV, or by 0.3 for an early metal's d and 0.7 for a metal's p."}, "notes": ["Our DFT code projects the states on free atoms' orbitals, made orthogonal by Löwdin's method, and our own script averages over energy, so counts and shares are approximate.", "A shell's centre is the mean energy of the middle 80% of its filled states, over all its element's atoms, and its marks are the means around their 10% and 90% points. Its count includes its share of the bonds, so a formally empty shell has one too.", "In our tests against measurement (in arXiv:1505.05245 and arXiv:2007.11150), r²SCAN put the d states of Zn and Cd 1.6 to 3.2 eV too high.", "Energies are from the valence-band top, and states are counted down to −17 eV. A shell may have gaps between its marks, so its centre is a mean and needn't be a level. Weight in a distant band can pull a mark far out, and the centre too.", "The shares of the highest filled and the lowest empty state are means over any states that are degenerate with them. Those within 0.3 eV can differ, since a flatter band nearby can outweigh that state.", "The rest of the states lies in shells that aren't named, such as most elements' outer s, or in no orbital, as between the atoms. Most metals' empty p shells aren't projected on, so their neighbours' counts and shares take in part of that weight.", "The empty d shells of Sr and Ca are projected on for the shares, and not for the counts.", "The d shells of Sr and Ca are wide enough to take in part of the neighbours' states, so their weight in the filled states can be too high.", "The remaining notes are on the crystal's structure and ground state.", "The gap in r²SCAN+rVV10 is typically 20 to 30% too narrow, by our tests."], "values": {"filled_shells": {"Cd 4d": {"electrons_per_atom": 10.0, "centre_eV": -8.74, "lower_mark_eV": -9.4, "upper_mark_eV": -8.2}, "As 4s": {"electrons_per_atom": 1.8, "centre_eV": -10.17, "lower_mark_eV": -10.7, "upper_mark_eV": -7.2}, "As 4p": {"electrons_per_atom": 4.8, "centre_eV": -1.81, "lower_mark_eV": -3.7, "upper_mark_eV": -0.8}, "P 3p": {"electrons_per_atom": 4.9, "centre_eV": -1.92, "lower_mark_eV": -3.9, "upper_mark_eV": -0.9}}, "shares_within_0.3_eV_of_the_valence_band_top_percent": {"As 4p": 44, "P 3p": 41, "Ca 3d": 5, "Sr 4d": 4, "Cd 4d": 2, "the rest": 3}, "shares_within_0.3_eV_of_the_conduction_band_bottom_percent": {"Ca 3d": 42, "Sr 4d": 29, "As 4p": 4, "P 3p": 3, "As 4s": 2, "Cd 4d": 1, "the rest": 18}, "shares_of_the_highest_filled_state_percent": {"As 4p": 53, "P 3p": 38, "Cd 4d": 3, "Ca 3d": 3, "Sr 4d": 2, "the rest": 2}, "shares_of_the_lowest_empty_state_percent": {"Ca 3d": 45, "Sr 4d": 33, "As 4p": 4, "Cd 4d": 1, "As 4s": 1, "the rest": 16}}, "structure": {"cell": {"a": 4.319, "b": 17.056, "c": 6.889}, "sites": [["Sr", "4a", 0, 0.1953, 0], ["Ca", "4a", 0, 0.0265, 0.3056], ["Cd", "4a", 0, 0.4032, 0.1415], ["As", "4a", 0, 0.1739, 0.5233], ["P", "4a", 0, 0.4427, 0.5174]], "relaxed_in": "r²SCAN+rVV10", "starting_structure": "a calculated one from the Open Quantum Materials Database"}, "ground_state": {"method": "r²SCAN+rVV10", "program": "our DFT code", "energy_above_hull_meV_per_atom": 1, "magnetic_order": "none"}, "run_times": {"this_property": ["Our DFT code, r²SCAN+rVV10 single point with density of states, 2 runs (10 atoms, 144 k-points, 1,352-point k-mesh for the density of states): 52 to 55 s each on 16 vCPUs (AMD EPYC).", "Of these, the runs added for the analysis of the shells (methods run: r²SCAN+rVV10) used 14 vCPU-minutes.", "Of these, the runs added for the analysis of the band edges (methods run: r²SCAN+rVV10) used 15 vCPU-minutes.", "A calculation may also rest on runs that weren't added for it."]}}